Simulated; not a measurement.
{"film": "amorphous In–Sn–Zn oxide (In:Sn:Zn = 1:1:1)", "defect": "one added H", "series": "Added H atoms in amorphous In–Sn–Zn oxide (In:Sn:Zn = 1:1:1), from site to site", "method": "Plane-wave PAW DFT in our DFT code, at the one k-point (¼, ¼, ¼) and at the film's own fixed lattice. r²SCAN found the structures, with the middle of a smooth cutoff at 330 eV in the searches and then at 540 eV. HSE06, DD-PBE0 and HISS are single points at those structures, at 510 eV. DD-PBE0 has 1/ε∞ = 0.256 of exact exchange, by the film's calculated ε∞, and HISS is a double range-separated hybrid. An even number of electrons was relaxed without spin, and then tested for a lower magnetic state in r²SCAN, but in the hybrids only at saddles with a narrow gap. \"HSE06, relaxed\" is no single point, but has each structure converged again in HSE06. At each charge DFT relaxed starting structures about the site, and for a full shell that stayed there a learned potential proposed more. The lowest form at the site was taken, which needn't be the lowest in the cell. Where hops were searched, it then settled, step by step, into any lower minimum that it reaches with its electrons kept, either over less than 0.2 eV or, if that minimum is no hop away, by a way no higher than its lowest hop. Values are for the settled form unless they say otherwise. H was searched throughout one sphere, of radius 3.5 Å about an O, so its forms lie at different places. At +1 it's a hydroxyl. At −1 it was searched as H⁻ on metal, and separately as a hydroxyl beside two electrons that metals trap within 4.2 Å of the H, and a level takes the lower of those in each method unless it says otherwise. That second search mostly began by drawing two metals together as the O between them made way, or by making room for a lone pair on any Sn, Sb or Ge. It had no learned potential, hops or settling, so how fast its form arises is unknown, and charge 0 wasn't started from it. A hop moves an O or H by over 1.5 Å to another site, or changes what an H is bonded to. It keeps any trapped electrons at every minimum and saddle on its way, and in r²SCAN has a barrier back of at least 0.15 eV. Its barrier is r²SCAN's highest saddle over the start, with no zero-point energy or correction for images. Where it has several, those within 0.1 eV of that one were tested too, and some lower ones, as where its prefactor is large. Its rate adds the waiting time over any of them that lengthens the wait by a quarter or more in some method. An untested one may still be the slowest. A rate is along that one way, and counts no time in any minimum but the start. A hop's end may fall further. A single hop may be undone, so these aren't the activation energies of diffusion. Climbing-image nudged elastic bands (NEBs) ran towards the likeliest neighbouring minima. A saddle was sought at each hump, and any that converged was relaxed down both sides, until saddles, or NEBs with no hump, joined the two ends, or a few rounds had run. The lowest hops found are given, with each sort of end in turn. Rates are from harmonic transition-state theory with quantum modes and no thermal expansion, times Skodje and Truhlar's tunnelling factor for a parabolic barrier. A prefactor is one saddle's rate divided by exp(−barrier/kT), so it includes the zero-point energy, which the barrier leaves out. Every method's rate has r²SCAN's prefactor, in which any other mode within 15 cm⁻¹ of zero counts as 15. The modes are the whole cell's, at the lower cutoff. Structures and charges are r²SCAN's. A metal counts as bonded to O and to H within 2.65 and 2.45 Å for In, 2.6 and 2.35 Å for Sn and 2.5 and 2.25 Å for Zn. A bond to O is broken or made if it passes that by 0.15 Å on both sides. Coordinates are in Å from the O, the vacant site, the H or the middle of two H.", "film's_making": "The film is modelled by 6 cubic and periodic cells of 150 atoms, with no surface and no hydrogen of their own. They're fully oxidised (In at +3, Sn at +4, Zn at +2), so no cation dopes them, and they have no carriers. A learned potential cooled each from a melt, at 30 K/ps from 1,900 to 700 K, at no pressure. Its cations began mixed at random, and cells so small can't show whether they would separate. 1 more of this film's cells was dropped for beginning to crystallise. r²SCAN relaxed the cells to zero pressure, though a cube keeps a shear stress, mostly of 1 to 2 GPa, and aged them: it put a vacancy (neutral, and +2) or a proton at each O, or a hydride beside each metal atom, relaxed, undid that and relaxed again, and kept forms that were over 0.04 eV lower with no O–O or metal–metal bond. A wider search can still find lower ones. A sputtered or ALD film isn't made so, and its structure may differ.", "known_errors": "A random sample of defects was repeated, across some tens of amorphous oxides of In or Sn with various other cations. At the same structures, 55 r²SCAN barriers differed in VASP by 0.04 eV (root mean square; 5% of their mean). Against the RPA at the same structures, 227 barriers differed by 14% of their mean in r²SCAN, 8% in HSE06, 7% in DD-PBE0 and 18% in HISS (root mean squares). On average r²SCAN's were 7% lower, and HISS's 7% higher. The following tests are of the same methods in amorphous In–Ga–Zn oxides, and not in this film. At 34 sites r²SCAN's search was repeated with twice the effort and another seed. Of their 50 lowest barriers, 37 stayed within 0.05 eV. The rest moved by a median of 24%, and three several-fold, mostly as the defect began in another form. At the full cutoff and with opposite finite differences, 12 hops' r²SCAN prefactors moved by 0.08 of a decade (root mean square; 20%), but the harmonic approximation itself wasn't tested. Converged again in cells eight times as large, in r²SCAN at the lower cutoff, 61 barriers moved by 0.10 eV (root mean square; 12% of their mean), and most where the defect rearranges the film widely. Nine more had saddles whose filled level lay over r²SCAN's conduction edge or within 0.3 eV of it, and at least four of those ionised. Even with their electrons kept at the defect, the nine fell by 25% on average (17% in HSE06 at those structures), and two by over 75%. ", "lab_check": "Nothing that this method gives for defects in this film has been checked against measurements. Against six measured amorphous oxides with Sn or Mg, HSE06's gaps were on average 31% too narrow, and HISS's and DD-PBE0's 12 and 15% off (root mean squares). What follows is of the same method in oxides of In, Ga and Zn alone. We found no measurement of single hops in a film, or of H⁻'s, so only H⁺'s long-range diffusion was tested. For H⁺ in crystalline In₂O₃, HSE06's diffusivity at 450 °C was 6 times the measured one, within our bar of 30 times, but its activation energy was 44% (0.21 eV) too high, which misses our bar of 25%. In amorphous InGaZnO₄, HSE06's diffusivity (a geometric mean of eight cells) was off from four measured ones by a factor of 12 (from the logarithms' root mean square), within the bar of 30, being about 12 times too low at 100 °C and 19 times too high at 400. Its activation energy was 54% (0.44 eV) over the slope through those four, which misses the bar of 25%, and the other methods' were 46 to 68% over. The search was widened after the first comparison, in which HSE06 had a factor of 14 and 61%. The four are from one study, by way of a later paper's figure, of films rich in H whose ratio we took to be 1:1:1, and don't lie on one line: deuterium's slope up to 200 °C is 0.89 eV, and H's from 300 °C is 1.29. In crystalline ZnO, where we set no bar as measured slopes disagree, HSE06's diffusivity at 300 °C was about 85 times two measured ones, which traps may lower. Models of films' anneals and transistors' drift that were built on like calculations have missed their tests against measurements.", "cell": {"atoms": "In20 Sn20 Zn20 O90", "side_Å": 12.47, "film's_density_g/cm³": 6.49}, "site": "cell 5, site 131, an O that was chosen at random, apart from its cell's others", "charges": [{"charge": "+1", "start": {"hydrogen_is": "a hydroxyl", "hydrogen": [{"nearest_O_Å": 0.968, "next_O_Å": 2.51, "between_those_O_Å": 2.79, "nearest_O's_metals": "Zn at 2.09 Å (5 O), Sn at 2.17 Å (6 O), In at 2.24 Å (5 O)", "Bader_charge_e": 0.58}]}, "search": "16 relaxations at neighbouring places, 24 NEBs and 31 saddles, after pooling with another search in this cell", "hops": [{"hop": "the proton moves to another O", "saddles_on_the_way": 1, "H_moves_Å": [1.98], "film's_change": {"furthest_move": "O by 0.29 Å"}, "saddle": {"its_unstable_mode_moves_most": "H", "hydrogen": [{"nearest_O_Å": 1.202, "next_O_Å": 1.27, "between_those_O_Å": 2.39, "nearest_O's_metals": "In at 2.19 Å (5 O), In at 2.20 Å (5 O), In at 2.23 Å (6 O)", "Bader_charge_e": 0.6}], "atoms_within_3.5_Å_of_the_moving_H_xyz": "H 0.00 0.00 0.00; O -0.36 -1.02 0.51; O 0.54 1.15 0.08; In -0.59 0.60 1.98; In 1.19 -2.11 -0.57; O 0.08 -1.34 -2.24; Zn 2.54 1.41 -0.21; O -1.88 2.52 0.12; O 1.07 -0.20 3.02; Sn 0.09 3.20 0.27; In -1.97 -2.57 0.61; O 2.40 1.06 -2.14; In 0.56 0.33 -3.34; O -0.20 2.63 2.25; O -2.63 0.35 2.25; In -2.63 1.64 -1.60", "imaginary_wavenumber_cm⁻¹": 1167}, "end": {"hydrogen_is": "a hydroxyl", "hydrogen": [{"nearest_O_Å": 0.984, "next_O_Å": 1.9, "between_those_O_Å": 2.67, "nearest_O's_metals": "In at 2.20 Å (6 O), In at 2.21 Å (5 O), In at 2.30 Å (5 O)", "Bader_charge_e": 0.6}]}, "end_over_the_start_eV": {"r²SCAN": 0.31, "HSE06": 0.31, "DD-PBE0": 0.32, "HISS": 0.38, "HSE06, relaxed": 0.31}, "barrier_eV": {"r²SCAN": 0.84, "HSE06": 0.91, "DD-PBE0": 0.93, "HISS": 1.1, "HSE06, relaxed": 0.9}, "barrier's_range_across_methods": {"eV": 0.26, "percent_of_their_mean": 27}, "zero-point_change_eV": -0.16, "rates": {"100 °C": {"prefactor_THz": 2200.0, "log10_of_the_rate_per_second": {"r²SCAN": 3.9, "HSE06": 3.0, "DD-PBE0": 2.8, "HISS": 0.5, "HSE06, relaxed": 3.1}, "range_in_decades": 3.5, "H's_rate_over_D's": 6.5}, "250 °C": {"prefactor_THz": 390.0, "log10_of_the_rate_per_second": {"r²SCAN": 6.5, "HSE06": 5.8, "DD-PBE0": 5.7, "HISS": 4.0, "HSE06, relaxed": 5.9}, "range_in_decades": 2.5, "H's_rate_over_D's": 3.5}, "400 °C": {"prefactor_THz": 170.0, "log10_of_the_rate_per_second": {"r²SCAN": 7.9, "HSE06": 7.4, "DD-PBE0": 7.3, "HISS": 6.0, "HSE06, relaxed": 7.5}, "range_in_decades": 1.9, "H's_rate_over_D's": 2.6}}}, {"hop": "the proton moves to another O", "saddles_on_the_way": 1, "H_moves_Å": [1.91], "film's_change": {"furthest_move": "Zn by 0.21 Å"}, "saddle": {"its_unstable_mode_moves_most": "H", "hydrogen": [{"nearest_O_Å": 1.22, "next_O_Å": 1.32, "between_those_O_Å": 2.53, "nearest_O's_metals": "In at 2.11 Å (6 O), In at 2.22 Å (5 O), Sn at 2.45 Å (6 O)", "Bader_charge_e": 0.6}], "atoms_within_3.5_Å_of_the_moving_H_xyz": "H 0.00 0.00 0.00; O -0.11 -0.93 -0.78; O 0.36 0.93 0.86; In 0.49 0.27 -2.41; In 1.09 -2.19 0.59; O -0.37 -1.62 1.98; In -0.59 0.32 2.71; O 2.35 1.02 -1.15; O -1.26 1.50 -2.05; Zn 2.45 1.30 0.77; In -2.70 1.55 -0.67; Sn -0.01 3.06 1.22; O -1.99 2.41 1.08; O 2.99 -1.59 -0.21", "imaginary_wavenumber_cm⁻¹": 1252}, "end": {"hydrogen_is": "a hydroxyl", "hydrogen": [{"nearest_O_Å": 0.978, "next_O_Å": 2.09, "between_those_O_Å": 2.76, "nearest_O's_metals": "In at 2.15 Å (6 O), Sn at 2.20 Å (6 O), In at 2.37 Å (5 O)", "Bader_charge_e": 0.6}]}, "end_over_the_start_eV": {"r²SCAN": 0.4, "HSE06": 0.4, "DD-PBE0": 0.4, "HISS": 0.43, "HSE06, relaxed": 0.4}, "barrier_eV": {"r²SCAN": 0.96, "HSE06": 1.04, "DD-PBE0": 1.06, "HISS": 1.24, "HSE06, relaxed": 1.04}, "barrier's_range_across_methods": {"eV": 0.28, "percent_of_their_mean": 27}, "zero-point_change_eV": -0.16, "rates": {"100 °C": {"prefactor_THz": 10000.0, "log10_of_the_rate_per_second": {"r²SCAN": 3.1, "HSE06": 1.9, "DD-PBE0": 1.7, "HISS": -0.8, "HSE06, relaxed": 1.9}, "range_in_decades": 3.8, "H's_rate_over_D's": 7.5}, "250 °C": {"prefactor_THz": 1500.0, "log10_of_the_rate_per_second": {"r²SCAN": 6.0, "HSE06": 5.1, "DD-PBE0": 5.0, "HISS": 3.2, "HSE06, relaxed": 5.1}, "range_in_decades": 2.7, "H's_rate_over_D's": 3.7}, "400 °C": {"prefactor_THz": 650.0, "log10_of_the_rate_per_second": {"r²SCAN": 7.7, "HSE06": 7.0, "DD-PBE0": 6.9, "HISS": 5.5, "HSE06, relaxed": 7.0}, "range_in_decades": 2.1, "H's_rate_over_D's": 2.7}}}, {"hop": "the proton moves to another O", "saddles_on_the_way": 1, "H_moves_Å": [2.06], "film's_change": {"furthest_move": "O by 0.87 Å", "move_over_0.5_Å": "1 O", "bonds_made": "1 Sn–O and 1 Zn–O"}, "saddle": {"its_unstable_mode_moves_most": "H", "hydrogen": [{"nearest_O_Å": 1.242, "next_O_Å": 1.27, "between_those_O_Å": 2.41, "nearest_O's_metals": "Sn at 2.16 Å (6 O), In at 2.24 Å (5 O), In at 2.40 Å (6 O), Zn at 2.48 Å (5 O)", "Bader_charge_e": 0.59}], "atoms_within_3.5_Å_of_the_moving_H_xyz": "H 0.00 0.00 0.00; O -0.08 1.15 -0.47; O 0.11 -0.73 1.03; Sn -0.40 1.21 1.66; Zn 2.10 -0.85 0.91; O 1.91 -1.19 -1.00; O -1.72 -0.69 -1.79; Zn 2.03 0.62 -1.65; O -2.35 0.38 1.34; O 1.64 1.51 1.78; In -0.94 1.10 -2.54; In 0.02 -1.94 -2.23; In -3.13 -0.55 -0.37; O 0.62 -0.17 -3.15; In -1.04 -1.65 2.77", "imaginary_wavenumber_cm⁻¹": 1360}, "end": {"hydrogen_is": "a hydroxyl", "hydrogen": [{"nearest_O_Å": 0.973, "next_O_Å": 2.23, "between_those_O_Å": 2.82, "nearest_O's_metals": "Sn at 2.15 Å (6 O), In at 2.26 Å (6 O), In at 2.55 Å (5 O)", "Bader_charge_e": 0.57}]}, "end_over_the_start_eV": {"r²SCAN": 0.51, "HSE06": 0.45, "DD-PBE0": 0.45, "HISS": 0.42}, "barrier_eV": {"r²SCAN": 1.1, "HSE06": 1.09, "DD-PBE0": 1.1, "HISS": 1.16, "HSE06, relaxed": 1.09}, "barrier's_range_across_methods": {"eV": 0.07, "percent_of_their_mean": 6}, "zero-point_change_eV": -0.11, "rates": {"100 °C": {"prefactor_THz": 1600.0, "log10_of_the_rate_per_second": {"r²SCAN": 0.3, "HSE06": 0.4, "DD-PBE0": 0.3, "HISS": -0.5, "HSE06, relaxed": 0.4}, "range_in_decades": 0.9, "H's_rate_over_D's": 8.7}, "250 °C": {"prefactor_THz": 250.0, "log10_of_the_rate_per_second": {"r²SCAN": 3.8, "HSE06": 3.9, "DD-PBE0": 3.8, "HISS": 3.2, "HSE06, relaxed": 3.9}, "range_in_decades": 0.7, "H's_rate_over_D's": 3.7}, "400 °C": {"prefactor_THz": 110.0, "log10_of_the_rate_per_second": {"r²SCAN": 5.8, "HSE06": 5.9, "DD-PBE0": 5.8, "HISS": 5.4, "HSE06, relaxed": 5.9}, "range_in_decades": 0.5, "H's_rate_over_D's": 2.7}}, "notes": ["At the end, relaxing in HSE06 led to another structure, with a move of 0.7 Å, so that has no value."]}, {"hop": "the proton moves to another O", "saddles_on_the_way": 2, "at_the_highest": "H turns on its O", "H_moves_Å": [3.87], "film's_change": {"furthest_move": "O by 0.37 Å"}, "saddle": {"its_unstable_mode_moves_most": "H", "hydrogen": [{"nearest_O_Å": 0.989, "next_O_Å": 1.87, "between_those_O_Å": 2.74, "nearest_O's_metals": "In at 2.06 Å (4 O), In at 2.36 Å (6 O), In at 2.46 Å (5 O)", "Bader_charge_e": 0.6}], "atoms_within_3.5_Å_of_the_moving_H_xyz": "H 0.00 0.00 0.00; O -0.03 0.95 -0.28; O 1.11 -1.49 0.25; In 1.98 -0.09 -0.99; In -1.55 1.41 1.02; O -2.83 -0.16 0.72; O -1.37 0.32 -2.79; O -1.29 -2.33 -1.66; Sn -0.07 -3.15 -0.14; O -1.49 -2.67 1.20; O 1.90 1.00 2.54; Zn -2.85 -1.60 -0.70; In 0.85 3.05 -1.21; O 1.21 -0.97 -3.02; O 2.27 1.71 -1.93", "imaginary_wavenumber_cm⁻¹": 305}, "end": {"hydrogen_is": "a hydroxyl", "hydrogen": [{"nearest_O_Å": 1.04, "next_O_Å": 1.49, "between_those_O_Å": 2.53, "nearest_O's_metals": "In at 2.08 Å (4 O), In at 2.24 Å (5 O), In at 2.40 Å (6 O)", "Bader_charge_e": 0.64}]}, "end_over_the_start_eV": {"r²SCAN": 0.03, "HSE06": 0.03, "DD-PBE0": 0.03, "HISS": 0.07, "HSE06, relaxed": 0.03}, "barrier_eV": {"r²SCAN": 1.26, "HSE06": 1.24, "DD-PBE0": 1.25, "HISS": 1.25, "HSE06, relaxed": 1.24}, "barrier's_range_across_methods": {"eV": 0.03, "percent_of_their_mean": 2}, "zero-point_change_eV": -0.03, "rates": {"100 °C": {"prefactor_THz": 100.0, "log10_of_the_rate_per_second": {"r²SCAN": -3.1, "HSE06": -2.7, "DD-PBE0": -2.8, "HISS": -2.9, "HSE06, relaxed": -2.7}, "range_in_decades": 0.4, "H's_rate_over_D's": 1.5}, "250 °C": {"prefactor_THz": 93.0, "log10_of_the_rate_per_second": {"r²SCAN": 1.8, "HSE06": 2.0, "DD-PBE0": 2.0, "HISS": 1.9, "HSE06, relaxed": 2.0}, "range_in_decades": 0.3, "H's_rate_over_D's": 1.5}, "400 °C": {"prefactor_THz": 88.0, "log10_of_the_rate_per_second": {"r²SCAN": 4.5, "HSE06": 4.7, "DD-PBE0": 4.6, "HISS": 4.6, "HSE06, relaxed": 4.7}, "range_in_decades": 0.2, "H's_rate_over_D's": 1.4}}}]}, {"charge": "−1", "start": {"hydrogen_is": "H on metal", "hydrogen": [{"nearest_O_Å": 2.832, "its_metals": "Zn at 1.64 Å (3 O), In at 1.85 Å (4 O)", "Bader_charge_e": -0.42}]}, "search": "62 relaxations at neighbouring places, 24 NEBs and 31 saddles", "ionising": "It can give electrons to the conduction band, as it becomes a hydroxyl. In r²SCAN the lowest such way found has its top 2.06 eV over the start. That is only an upper bound, and has no rate, since the band lies well over its true edge at this k-point.", "hops": [{"hop": "from H on metal to a hydroxyl", "saddles_on_the_way": 1, "H_moves_Å": [1.46], "film's_change": {"furthest_move": "O by 0.90 Å", "move_over_0.5_Å": "2 O", "bonds_broken": "1 In–O"}, "saddle": {"its_unstable_mode_moves_most": "H", "hydrogen": [{"nearest_O_Å": 1.487, "its_metals": "Zn at 1.86 Å (3 O), In at 2.12 Å (4 O)", "Bader_charge_e": -0.03}], "atoms_within_3.5_Å_of_the_moving_H_xyz": "H 0.00 0.00 0.00; O 0.11 0.94 1.15; Zn -0.34 0.02 -1.83; In 0.23 -2.09 -0.26; O -0.63 1.96 -1.79; In 0.08 2.79 0.06; O 2.12 -1.66 0.76; O -0.23 -2.26 1.81; Zn 1.86 0.88 2.14; Sn -0.91 -0.59 2.82; Zn -2.93 1.00 0.78; O -2.61 -0.68 1.75; O 1.17 -0.55 -3.00; O -1.90 -2.80 -0.47", "imaginary_wavenumber_cm⁻¹": 1185}, "end": {"hydrogen_is": "a hydroxyl", "hydrogen": [{"nearest_O_Å": 0.982, "next_O_Å": 2.68, "between_those_O_Å": 3.26, "nearest_O's_metals": "Zn at 2.03 Å (4 O), In at 2.13 Å (6 O)", "Bader_charge_e": 0.53}], "trapped_electrons": {"of_the_highest_filled_level": "In with 4 O has 19% (and gains 0.66 e), Zn with 3 O has 16% (and gains 0.34 e)", "closest_of_those_metals": "In–Zn at 2.61 Å, against 3.24 in the perfect film"}}, "end_over_the_start_eV": {"r²SCAN": 0.12, "HSE06": 0.05, "DD-PBE0": 0.07, "HISS": 0.22, "HSE06, relaxed": 0.02}, "barrier_eV": {"r²SCAN": 0.96, "HSE06": 0.98, "DD-PBE0": 1.0, "HISS": 1.17, "HSE06, relaxed": 1.0}, "barrier's_range_across_methods": {"eV": 0.21, "percent_of_their_mean": 20}, "zero-point_change_eV": -0.1, "rates": {"100 °C": {"prefactor_THz": 2700.0, "log10_of_the_rate_per_second": {"r²SCAN": 2.5, "HSE06": 2.1, "DD-PBE0": 1.9, "HISS": -0.3, "HSE06, relaxed": 1.9}, "range_in_decades": 2.8, "H's_rate_over_D's": 3.9}, "250 °C": {"prefactor_THz": 890.0, "log10_of_the_rate_per_second": {"r²SCAN": 5.7, "HSE06": 5.5, "DD-PBE0": 5.3, "HISS": 3.7, "HSE06, relaxed": 5.3}, "range_in_decades": 2.0, "H's_rate_over_D's": 2.3}, "400 °C": {"prefactor_THz": 570.0, "log10_of_the_rate_per_second": {"r²SCAN": 7.6, "HSE06": 7.4, "DD-PBE0": 7.3, "HISS": 6.0, "HSE06, relaxed": 7.3}, "range_in_decades": 1.5, "H's_rate_over_D's": 1.9}}, "notes": ["At the end, in r²SCAN, the highest filled level lies over the conduction edge or within 0.3 eV of it, so in a larger cell the band may take its electrons."]}, {"hop": "H moves among the metals", "saddles_on_the_way": 1, "H_moves_Å": [3.37], "film's_change": {"furthest_move": "O by 1.72 Å", "move_over_0.5_Å": "1 O", "bonds_broken": "1 In–O", "bonds_made": "1 In–O and 1 Zn–O"}, "saddle": {"its_unstable_mode_moves_most": "H", "hydrogen": [{"nearest_O_Å": 2.258, "its_metals": "Zn at 1.69 Å (3 O), Zn at 1.82 Å (4 O)", "Bader_charge_e": -0.35}], "atoms_within_3.5_Å_of_the_moving_H_xyz": "H 0.00 0.00 0.00; Zn -1.35 -1.01 -0.08; Zn -0.57 1.53 -0.81; O -2.09 0.69 0.48; O 0.70 0.71 -2.06; O 2.34 0.13 0.47; O -0.04 -2.39 0.30; In 2.00 -1.94 -0.05; In -1.17 1.46 2.25; O -0.49 2.88 0.81; Sn 2.59 0.95 -1.44; In -0.35 -0.70 -3.12; O 1.31 1.71 2.65; O 1.91 2.80 -0.72", "imaginary_wavenumber_cm⁻¹": 169}, "end": {"hydrogen_is": "H on metal", "hydrogen": [{"nearest_O_Å": 2.382, "its_metals": "In at 1.81 Å (4 O), Zn at 1.90 Å (3 O)", "Bader_charge_e": -0.44}]}, "end_over_the_start_eV": {"r²SCAN": 0.56, "HSE06": 0.46, "DD-PBE0": 0.46, "HISS": 0.43, "HSE06, relaxed": 0.48}, "barrier_eV": {"r²SCAN": 2.32, "HSE06": 2.46, "DD-PBE0": 2.48, "HISS": 2.72, "HSE06, relaxed": 2.46}, "barrier's_range_across_methods": {"eV": 0.4, "percent_of_their_mean": 16}, "zero-point_change_eV": -0.06, "rates": {"100 °C": {"prefactor_THz": 62.0, "log10_of_the_rate_per_second": {"HSE06": -19.4, "DD-PBE0": -19.7, "HISS": -22.9, "HSE06, relaxed": -19.4}, "range_in_decades": 3.5, "H's_rate_over_D's": 1.4}, "250 °C": {"prefactor_THz": 47.0, "log10_of_the_rate_per_second": {"HSE06": -10.0, "DD-PBE0": -10.2, "HISS": -12.5, "HSE06, relaxed": -10.0}, "range_in_decades": 2.5, "H's_rate_over_D's": 1.3}, "400 °C": {"prefactor_THz": 41.0, "log10_of_the_rate_per_second": {"HSE06": -4.8, "DD-PBE0": -5.0, "HISS": -6.7, "HSE06, relaxed": -4.8}, "range_in_decades": 2.0, "H's_rate_over_D's": 1.2}}, "notes": ["At the saddle, in r²SCAN, the highest filled level lies over the conduction edge or within 0.3 eV of it, so in a larger cell the band may take its electrons."]}]}], "note_on_the_runs": "A run of rough relaxations has up to four, with the time of all and the steps of the longest.", "run_times": ["rough r²SCAN relaxations of a search, in our DFT code, 22 runs (151 atoms): 128 to 2,120 s each on 4 vCPUs (AMD EPYC, Intel Xeon).", "rough r²SCAN bands, with their saddles and descents, in our DFT code, 48 runs (151 atoms): 229 to 6,799 s each on 4 vCPUs (AMD EPYC, Intel Xeon).", "r²SCAN saddle search and single point, in our DFT code, 8 runs (151 atoms): 204 to 425 s each on 8 vCPUs (AMD EPYC, Intel Xeon).", "a rough r²SCAN saddle and its descents, in our DFT code (151 atoms): 219 s on 4 vCPUs (AMD EPYC).", "single points in HSE06, DD-PBE0, HISS, with the search for lower states, in our DFT code, 8 runs (151 atoms): 37 to 86 s each on one H100.", "HSE06 saddle search and single point, in our DFT code, 4 runs (151 atoms): 26 to 46 s each on one H100.", "r²SCAN relaxation and single point, in our DFT code, 6 runs (151 atoms): 180 to 342 s each on 8 vCPUs (AMD EPYC, Intel Xeon).", "HSE06 relaxation and single point, in our DFT code, 6 runs (151 atoms): 22 to 33 s each on one H100.", "the whole cell's rough r²SCAN force constants, by finite differences, in our DFT code, 9 runs (151 atoms): 141 to 185 s each on one H100.", "single points in HSE06, DD-PBE0, HISS, with the search for lower states, in our DFT code, 3 runs (151 atoms): 586 to 1,543 s each on 16 vCPUs (AMD EPYC, Intel Xeon).", "HSE06 saddle search and single point, in our DFT code, 2 runs (151 atoms): 960 to 2,967 s each on 16 vCPUs (Intel Xeon).", "single points in HSE06, DD-PBE0, HISS, with the search for lower states, in our DFT code (151 atoms): 1,278 s on 32 vCPUs (AMD EPYC).", "single points in r²SCAN, HSE06, DD-PBE0, HISS, with the search for lower states, in our DFT code, 2 runs (151 atoms): 38 to 56 s each on one H100."]}